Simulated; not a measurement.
{"formula": "Pt2NiAl", "space_group": "Fm-3m", "property": "relaxed structure and formation energy", "method": {"name": "r²SCAN", "program": "our DFT code", "known_error": "On magnetic metals in our tests, it missed measured formation enthalpies by 0.08 eV per atom and volumes by 2% on average. Its competing phases and elements may have used any of our builds. Put on one zero, their energies agreed within 0.13 meV per atom in nine of ten, but about one magnetic run in fifty ended in another state."}, "notes": ["A learned potential took the relaxation's first steps, and DFT finished it. No distortion of lower symmetry was looked for, except any that an order of spins or orbitals brings, so the crystal may be unstable against one.", "The values with spin–orbit coupling rest on a further run, with no atom moved and the spins started along c. All the others leave it out. In our tests on six compounds, our DFT code and VASP differed by 0.01 eV per atom on average in the coupling's effect on the formation energy.", "The hull is built from a list of measured and predicted phases of these elements, in the same method. Most of those were relaxed by a learned potential and then loosely by DFT, which in a few left the potential's cell as it was.", "In our tests the cohesive energies of 22 transition metals missed by 0.4 eV per atom on average, and a compound carries its elements' errors in proportion.", "The states at the Fermi level are averaged over about 0.1 eV.", "The formation energy is relative to fcc Pt, ferromagnetic fcc Ni and fcc Al.", "r²SCAN can give a metal moments that are too large, or that the real one lacks, and can choose the wrong order."], "structure": {"cell": {"a": 6.012}, "sites": [["Pt", "8c", 0.25, 0.25, 0.25], ["Ni", "4a", 0, 0, 0], ["Al", "4b", 0.5, 0.5, 0.5]], "relaxed_in": "r²SCAN", "before_relaxation": {"source": "a calculated one from the Alexandria database", "space_group": "Fm-3m", "cell": {"a": 6.065}, "sites": [["Pt", "8c", 0.25, 0.25, 0.25], ["Ni", "4a", 0, 0, 0], ["Al", "4b", 0.5, 0.5, 0.5]]}}, "values": {"formation_energy_eV_per_atom": -0.627, "energy_above_hull_meV_per_atom": 84, "cohesive_energy_eV_per_atom": 5.53, "band_gap_eV": 0.0, "states_at_fermi_level_per_eV_per_atom": 0.73, "unenhanced_sommerfeld_coefficient_mJ_per_K2_per_mol_of_atoms": 1.72, "density_g_per_cm3": 14.55, "volume_Å3_per_atom": 13.58, "magnetic_order": "ferromagnetic", "kind_of_order_is_decided_in_this_method": true, "net_moment_μB_per_formula_unit": 0.43, "formation_energy_with_spin_orbit_eV_per_atom": -0.604, "band_gap_with_spin_orbit_eV": 0.0, "states_at_fermi_level_with_spin_orbit_per_eV_per_atom": 0.74, "dimensions_of_bonding": 3, "is_polar": false, "nearest_neighbours_Å": {"Pt–Al": 2.6, "Pt–Ni": 2.6}, "neighbours": {"Pt": "4 Ni at 2.60 Å, 4 Al at 2.60 Å and 6 Pt at 3.01 Å", "Ni": "8 Pt at 2.60 Å and 6 Al at 3.01 Å", "Al": "8 Pt at 2.60 Å and 6 Ni at 3.01 Å"}, "lowest_mixture_of_other_formulas": [{"formula": "Pt2Al", "space_group": "Pmma", "share_of_atoms": 0.6, "formation_energy_eV_per_atom": -0.906, "structure_is_from": "the Materials Project"}, {"formula": "Ni3Pt", "space_group": "Pm-3m", "share_of_atoms": 0.2, "formation_energy_eV_per_atom": -0.09, "structure_is_from": "the Materials Project"}, {"formula": "Ni2PtAl", "space_group": "P4/mmm", "share_of_atoms": 0.2, "formation_energy_eV_per_atom": -0.592, "structure_is_by_analogy": true}], "energy_above_that_mixture_meV_per_atom": 53}, "notes_on_the_results": {"notes": ["The crystal lies 84 meV per atom above another structure of this formula, one from Alexandria in space group P4/mmm. That structure has a formation energy of −0.711 eV per atom and 13.5 Å³ per atom, and is listed with 4 atoms in its primitive cell. On its own mesh of k-points, that structure's gap is zero in r²SCAN.", "The relaxed crystal is itself among the listed phases, one built by analogy with a form of Pt₂MnAl."]}, "run_times": {"relaxation_and_ground_state": ["The learned potential PET-OMat, first guess at the structure, which DFT may not use (4 atoms): 9 s on 4 vCPUs (AMD EPYC).", "Our DFT code, r²SCAN single point, 7 runs: from 5 s (4 atoms, 9×9×9 k-mesh, spin-polarised, light settings) to 14 s (8 atoms, 512 k-points, spin-polarised, light settings) on 4 vCPUs, summing to 67 s.", "Our DFT code, r²SCAN single point, 2 runs (spin-polarised): 16 s (8 atoms, 2,048 k-points) and 28 s (16 atoms, 256 k-points, light settings) on 16 vCPUs (Intel Xeon).", "Our DFT code, r²SCAN relaxation (4 atoms, 9×9×9 k-mesh, spin-polarised, 4 steps): 16 s on 4 vCPUs (Intel Xeon).", "Our DFT code, r²SCAN relaxation, 2 runs (spin-polarised): 11 s (4 atoms, 16×16×16 k-mesh, 4 steps) and 16 s (8 atoms, 2,048 k-points, 5 steps) on 16 vCPUs.", "Our DFT code, r²SCAN single point with band energies (4 atoms, 16×16×16 k-mesh, bands at 145 k-points, spin-polarised): 28 s on 4 vCPUs (Intel Xeon).", "Our DFT code, r²SCAN single point with density of states (4 atoms, 14×14×14 k-mesh, spin-polarised): 24 s on 4 vCPUs (Intel Xeon).", "Our DFT code, r²SCAN+SOC single point with density of states (4 atoms, 14×14×14 k-mesh): 56 s on 16 vCPUs (Intel Xeon).", "Together these used 43 vCPU-minutes."]}}